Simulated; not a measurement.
{"material": "ZrO2 with Sr on 9.38% of the cation sites and compensating vacancies on 4.69% of the O sites, stress-free", "wanted": "its permittivity, stiffness and piezoelectric constants", "series": ["Fluorite oxides with 3 Sr on cation sites and 3 anion vacancies, in a cell of 32 formula units, stress-free: the host changes", "ZrO2 with n Sr on cation sites and n anion vacancies, in a cell of 32 formula units, stress-free: the number n changes", "ZrO2 with 3 X on cation sites and 3 anion vacancies, in a cell of 32 formula units, stress-free: the element X changes"], "method": "Plane-wave PAW DFT in our DFT code, at 0 K, in a neutral periodic cell of 32 formula units, Zr29Sr3O61, with a smooth cutoff centred at 570 eV (510 in HSE06). Structures were searched with the learned potential PET-MAD, and relaxed on the forces of r²SCAN+rVV10. The cations are in one fixed quasi-random arrangement. Vacancies and guest anions are on the lowest sites that a search of each stress-free phase found. The search for the tetragonal phase leans against forms in which Hf and Zr lose their eighth bond, so such a form can lie lower. The cell's edges are relaxed and its angles held, but for the monoclinic one. Values in r²SCAN, PBEsol, LDA and HSE06 are each relaxed again in that functional, on its own lattice. Gaps are between the last filled and the first empty level on four k-points that include Γ, after a search for lower electronic states. Optical permittivities and Born charges are by perturbation theory, on k-points that our DFT code refines. The ions' harmonic response, the stiffness and the Berry phases are by finite differences on the k-point (¼, ¼, ¼), and in HSE06 on those four points.", "definitions": "Permittivities are relative and at fixed strain, stiffnesses are at fixed field, and piezoelectric constants are the proper ones. All are those of one domain, with no part from moving walls, hopping defects or a change of phase. Axes 1, 2 and 3 are x, y and z, which lie along or near each cell's a, b and c. In the polar phase a is the long axis, and c points along the polarisation as counted from the fluorite structure. The tetragonal phase has a cell like the fluorite's, and its fourfold axis is that of its largest shift, which is usually a. d33f is along c, with the plane across it clamped. A mean is a third of the trace. The effective polar frequency is that at which one vibration with all the Born charges' strength would give the ions' part of the permittivity. The shifts are means along axis 3, for a field or a strain along it, and linearity is tested only there. Coordinations are Hoppe's effective ones.", "known_errors": ["Mean errors of r²SCAN+rVV10 against measurements at room temperature, with marks that were set beforehand: monoclinic and polar fluorites' static permittivity, 17% on 4 values (mark 25%); bulk yttria-stabilised zirconia's static permittivity, 21% on 4 values (mark 20%) and 44% on 1 change with doping, which misses; doped tetragonal and cubic films' static permittivity, 41% on 6 values (mark 25%), which misses; yttria-stabilised zirconia's optical permittivity, 9% on 1 value (mark 10%).", "For HfO2 and its alloys alone, the sizes were off by these amounts: static permittivity −31 to +145% (8 values).", "For ZrO2 and its alloys alone, the sizes were off by these amounts: static permittivity −11 to +27% (6 values); optical permittivity +9% (1 value).", "Laboratories differ by up to about half on these permittivities. Stiffnesses, piezoelectric constants, strained films and uncompensated vacancies weren't checked against measurements.", "Against denser k-meshes, in one or two doped cells, the semilocal permittivities, stiffnesses and e33 moved by 0.2% at most, and the shears' e by under 2%, but the one k-point splits tetragonal HfO2's two equal principal values by up to 6%.", "In 16 polar cells VASP, along our DFT code's patterns of shifts, differed on average by 2.9% in the ions' part of ε33, 3.7% in e33 and 0.6% in C33.", "In 3 doped hafnias, the standard deviation between two or three quasi-random arrangements was 0 to 2% in the monoclinic phase's mean static permittivity, 1 to 5% in the polar one's, 18 to 39% in the tetragonal one's and 7 to 43% in e33.", "In 5 doped zirconias, the standard deviation between two or three quasi-random arrangements was 0 to 1% in the monoclinic phase's mean static permittivity, 1 to 10% in the polar one's, 2 to 7% in the tetragonal one's and 3 to 32% in e33."], "doubts": ["Some of these results are doubtful; see the notes after them."], "phases": {"polar orthorhombic (Pca2₁)": {"mean_static_permittivity": {"r²SCAN+rVV10": 27.9, "r²SCAN": 28.0, "PBEsol": 29.1, "HSE06": 26.8}, "static_permittivity_11_22_33": {"r²SCAN+rVV10": [23.1, 26.8, 33.7], "r²SCAN": [23.3, 27.7, 33.0], "PBEsol": [24.2, 28.5, 34.4], "HSE06": [22.5, 26.7, 31.3]}, "mean_optical_permittivity": {"r²SCAN+rVV10": 4.82, "r²SCAN": 4.8, "PBEsol": 5.25, "HSE06": 4.47}, "e33_C_per_m2": {"r²SCAN+rVV10": -1.24, "r²SCAN": -1.09, "PBEsol": -1.11, "HSE06": -0.99}, "e31_C_per_m2": {"r²SCAN+rVV10": 0.08, "r²SCAN": -0.47, "PBEsol": 0.21, "HSE06": -0.68}, "e32_C_per_m2": {"r²SCAN+rVV10": -1.08, "r²SCAN": -1.13, "PBEsol": -0.93, "HSE06": -1.11}, "e15_C_per_m2": {"r²SCAN+rVV10": 0.3, "r²SCAN": 0.14, "PBEsol": 0.27, "HSE06": 0.06}, "e24_C_per_m2": {"r²SCAN+rVV10": 0.75, "r²SCAN": 0.71, "PBEsol": 0.77, "HSE06": 0.63}, "d33_pm_per_V": {"r²SCAN+rVV10": -4.5, "r²SCAN": -3.0, "PBEsol": -4.4, "HSE06": -2.3}, "d31_pm_per_V": {"r²SCAN+rVV10": 4.8, "r²SCAN": 1.2, "PBEsol": 5.4, "HSE06": -0.3}, "d32_pm_per_V": {"r²SCAN+rVV10": -3.9, "r²SCAN": -3.3, "PBEsol": -3.6, "HSE06": -2.8}, "d15_pm_per_V": {"r²SCAN+rVV10": 7.3, "r²SCAN": 3.6, "PBEsol": 7.1, "HSE06": 1.6}, "d24_pm_per_V": {"r²SCAN+rVV10": 11.9, "r²SCAN": 11.2, "PBEsol": 13.1, "HSE06": 9.4}, "d33f_pm_per_V": {"r²SCAN+rVV10": -4.1, "r²SCAN": -3.68, "PBEsol": -3.77, "HSE06": -3.3}, "C11_C22_C33_GPa": {"r²SCAN+rVV10": [291, 332, 340], "r²SCAN": [283, 327, 338], "PBEsol": [279, 321, 329], "HSE06": [281, 336, 348]}, "C23_C13_C12_GPa": {"r²SCAN+rVV10": [122, 113, 127], "r²SCAN": [119, 105, 119], "PBEsol": [119, 110, 122], "HSE06": [120, 100, 114]}, "C44_C55_C66_GPa": {"r²SCAN+rVV10": [66, 54, 78], "r²SCAN": [66, 52, 76], "PBEsol": [62, 52, 73], "HSE06": [68, 51, 76]}, "Hill_bulk_and_shear_moduli_GPa": {"r²SCAN+rVV10": [186, 77], "r²SCAN": [181, 76], "PBEsol": [180, 73], "HSE06": [180, 78]}, "gap_eV": {"r²SCAN+rVV10": 4.02, "r²SCAN": 4.04, "PBEsol": 3.54, "HSE06": 5.17}, "lattice_constants_A": {"r²SCAN+rVV10": [5.285, 5.111, 5.168], "r²SCAN": [5.302, 5.123, 5.181], "PBEsol": [5.269, 5.1, 5.156], "HSE06": [5.287, 5.109, 5.166]}, "no_value": {"LDA": "It relaxed to a structure nearer to the tetragonal phase. It ended 0.30 Å rms from the pure tetragonal phase, with 3 atoms over 0.7 Å from its sites, and 18% of the way to the antipolar phase."}, "what_explains_them_in_r²SCAN+rVV10": {"volume_per_cation_site_A3": 34.89, "density_g_per_cm3": 5.776, "by_element": {"Sr": {"coordination": 6.8, "bond_A": 2.473, "bader_charge_e": 1.6, "mean_born_charge_e": 2.61, "shift_against_O_pm_per_MV_per_cm": 1.09, "shift_against_O_pm_per_percent_of_strain": -0.78}, "Zr": {"coordination": 6.3, "bond_A": 2.133, "bader_charge_e": 2.68, "mean_born_charge_e": 5.3, "shift_against_O_pm_per_MV_per_cm": 1.41, "shift_against_O_pm_per_percent_of_strain": -0.99}, "O": {"coordination": 3.2, "bond_A": 2.142, "bader_charge_e": -1.35, "mean_born_charge_e": -2.65}}, "largest_shear_stress_that_the_held_shape_leaves_GPa": 0.6, "anions'_mean_polar_shift_A": 0.223, "vacancies'_and_guest_anions'_sites": [{"what": "anion vacancy", "bonded_sites": ["Sr", "Zr", "Zr"], "nearest_dopant_A": 2.1, "nearest_vacancy_A": 5.4}, {"what": "anion vacancy", "bonded_sites": ["Sr", "Zr", "Zr", "Zr"], "nearest_dopant_A": 2.2, "nearest_vacancy_A": 3.2}, {"what": "anion vacancy", "bonded_sites": ["Zr", "Zr", "Zr"], "nearest_dopant_A": 3.6, "nearest_vacancy_A": 3.2}], "effective_polar_frequency_per_cm": 273, "ions'_part_of_the_permittivity_33": {"linear": 28.9, "between fields of ±1 MV/cm": 29.7}, "with_the_ions_clamped": {"e33_C_per_m2": 0.47, "C33_GPa": 397}, "ions'_part_of_e33_C_per_m2": {"linear": -1.71, "between strains of ±0.5%": -1.72}}}, "tetragonal (P4₂/nmc)": {"mean_static_permittivity": {"r²SCAN+rVV10": 30.9, "r²SCAN": 37.5, "PBEsol": 31.2, "LDA": 29.1, "HSE06": 31.2}, "static_permittivity's_principal_values": {"r²SCAN+rVV10": [26.5, 28.0, 38.3], "r²SCAN": [27.5, 29.4, 55.7], "PBEsol": [28.7, 30.2, 34.6], "LDA": [26.1, 27.4, 33.8], "HSE06": [25.8, 27.9, 40.0]}, "mean_optical_permittivity": {"r²SCAN+rVV10": 4.9, "r²SCAN": 4.88, "PBEsol": 5.33, "LDA": 5.32, "HSE06": 4.54}, "gap_eV": {"r²SCAN+rVV10": 4.05, "r²SCAN": 4.07, "PBEsol": 3.55, "LDA": 3.56, "HSE06": 5.23}, "lattice_constants_A": {"r²SCAN+rVV10": [5.156, 5.166, 5.141], "r²SCAN": [5.169, 5.179, 5.153], "PBEsol": [5.143, 5.152, 5.127], "LDA": [5.102, 5.11, 5.087], "HSE06": [5.152, 5.164, 5.135]}, "share_of_Hf_and_Zr_with_eight_bonds_of_those_that_vacancies_allow": {"r²SCAN+rVV10": 0.39, "r²SCAN": 0.33, "PBEsol": 0.33, "LDA": 0.39, "HSE06": 0.33}, "no_value": {"r²SCAN+rVV10": "It's unstable against some strain, so nothing that rests on its stiffness is given."}, "note": "In r²SCAN+rVV10 it's nearer to the cubic phase than to the tetragonal one.", "what_explains_them_in_r²SCAN+rVV10": {"volume_per_cation_site_A3": 34.23, "density_g_per_cm3": 5.889, "by_element": {"Sr": {"coordination": 7.0, "bond_A": 2.478, "bader_charge_e": 1.6, "mean_born_charge_e": 2.59, "shift_against_O_pm_per_MV_per_cm": 0.85}, "Zr": {"coordination": 6.7, "bond_A": 2.151, "bader_charge_e": 2.69, "mean_born_charge_e": 5.35, "shift_against_O_pm_per_MV_per_cm": 0.85}, "O": {"coordination": 3.4, "bond_A": 2.162, "bader_charge_e": -1.36, "mean_born_charge_e": -2.67}}, "largest_shear_stress_that_the_held_shape_leaves_GPa": 1.8, "anions'_mean_tetragonal_shift_along_a_b_c_A": [0.08, 0.1, 0.02], "vacancies'_and_guest_anions'_sites": [{"what": "anion vacancy", "bonded_sites": ["Sr", "Zr", "Zr", "Zr"], "nearest_dopant_A": 2.2, "nearest_vacancy_A": 3.6}, {"what": "anion vacancy", "bonded_sites": ["Sr", "Zr", "Zr", "Zr"], "nearest_dopant_A": 2.2, "nearest_vacancy_A": 3.6}, {"what": "anion vacancy", "bonded_sites": ["Zr", "Zr", "Zr", "Zr"], "nearest_dopant_A": 4.3, "nearest_vacancy_A": 5.8}], "effective_polar_frequency_per_cm": 258, "ions'_part_of_the_permittivity_33": {"linear": 22.2, "between fields of ±1 MV/cm": 22.3}}}, "monoclinic (P2₁/c)": {"mean_static_permittivity": {"r²SCAN+rVV10": 19.8, "r²SCAN": 20.3, "PBEsol": 20.6, "LDA": 19.2, "HSE06": 19.6}, "static_permittivity's_principal_values": {"r²SCAN+rVV10": [17.1, 20.4, 21.8], "r²SCAN": [17.5, 21.0, 22.3], "PBEsol": [17.8, 21.3, 22.6], "LDA": [16.7, 19.9, 21.1], "HSE06": [17.1, 20.2, 21.5]}, "mean_optical_permittivity": {"r²SCAN+rVV10": 4.67, "r²SCAN": 4.64, "PBEsol": 5.07, "LDA": 5.06, "HSE06": 4.33}, "Hill_bulk_and_shear_moduli_GPa": {"r²SCAN+rVV10": [188, 76]}, "gap_eV": {"r²SCAN+rVV10": 3.96, "r²SCAN": 4.02, "PBEsol": 3.56, "LDA": 3.5, "HSE06": 5.17}, "lattice_constants_A": {"r²SCAN+rVV10": [5.357, 5.194, 5.224], "r²SCAN": [5.375, 5.209, 5.233], "PBEsol": [5.343, 5.186, 5.216], "LDA": [5.297, 5.147, 5.178], "HSE06": [5.36, 5.2, 5.214]}, "what_explains_them_in_r²SCAN+rVV10": {"angles_deg": [90.0, 90.0, 98.4], "volume_per_cation_site_A3": 35.95, "density_g_per_cm3": 5.607, "by_element": {"Sr": {"coordination": 6.4, "bond_A": 2.43, "bader_charge_e": 1.59, "mean_born_charge_e": 2.59, "shift_against_O_pm_per_MV_per_cm": 0.64}, "Zr": {"coordination": 6.4, "bond_A": 2.133, "bader_charge_e": 2.67, "mean_born_charge_e": 5.22, "shift_against_O_pm_per_MV_per_cm": 0.64}, "O": {"coordination": 3.3, "bond_A": 2.142, "bader_charge_e": -1.35, "mean_born_charge_e": -2.61}}, "largest_shear_stress_that_the_held_shape_leaves_GPa": 0.5, "vacancies'_and_guest_anions'_sites": [{"what": "anion vacancy", "bonded_sites": ["Sr", "Zr", "Zr"], "nearest_dopant_A": 2.1, "nearest_vacancy_A": 2.9}, {"what": "anion vacancy", "bonded_sites": ["Sr", "Zr", "Zr"], "nearest_dopant_A": 2.0, "nearest_vacancy_A": 2.9}, {"what": "anion vacancy", "bonded_sites": ["Zr", "Zr", "Zr"], "nearest_dopant_A": 3.6, "nearest_vacancy_A": 5.6}], "effective_polar_frequency_per_cm": 330, "ions'_part_of_the_permittivity_33": {"linear": 15.8, "between fields of ±1 MV/cm": 15.9}}}}, "changes": {"from": "ZrO2, stress-free", "the polar phase's mean static permittivity": {"r²SCAN+rVV10": 2.9, "r²SCAN": 2.2, "PBEsol": 2.7, "HSE06": 2.0, "methods_agree_on_the_sign": "yes"}, "the polar phase's e33, in C/m²": {"r²SCAN+rVV10": 0.42, "r²SCAN": 0.39, "PBEsol": 0.45, "HSE06": 0.42, "methods_agree_on_the_sign": "yes"}, "the polar phase's d33 with its plane clamped, in pm/V": {"r²SCAN+rVV10": 0.33, "r²SCAN": 0.22, "PBEsol": 0.52, "HSE06": 0.26, "methods_agree_on_the_sign": "yes"}, "the tetragonal phase's mean static permittivity": {"r²SCAN+rVV10": -17.8, "r²SCAN": -19.3, "PBEsol": -20.3, "LDA": -11.1, "HSE06": -21.1, "methods_agree_on_the_sign": "yes"}, "the monoclinic phase's mean static permittivity": {"r²SCAN+rVV10": 0.0, "r²SCAN": 0.2, "PBEsol": 0.0, "LDA": -0.3, "HSE06": 0.4, "methods_agree_on_the_sign": "no"}}, "r²SCAN+rVV10_structure_of_the_polar_phase": {"cell_A": [[10.569, 0.0, 0.0], [0.0, 10.222, 0.0], [0.0, 0.0, 10.336]], "fractional_positions": {"Sr": "0.9893 0.0050 0.9923; 0.7541 0.4881 0.7382; 0.5085 0.4923 0.4931", "Zr": "0.9865 0.9880 0.5126; 0.0171 0.7513 0.7539; 0.0191 0.7644 0.2477; 0.9911 0.4937 0.9916; 0.9854 0.4955 0.4935; 0.0176 0.2579 0.7484; 0.0143 0.2622 0.2504; 0.7624 0.9866 0.7516; 0.7637 0.9992 0.2623; 0.7420 0.7755 0.0172; 0.7384 0.7602 0.5037; 0.7734 0.5115 0.2310; 0.7391 0.2624 0.0082; 0.7679 0.2397 0.4883; 0.4846 0.9869 0.9981; 0.4727 0.9751 0.4944; 0.4944 0.7626 0.7451; 0.5124 0.7577 0.2468; 0.4836 0.4964 0.0128; 0.5082 0.2595 0.7694; 0.4892 0.2299 0.2260; 0.2551 0.9940 0.7525; 0.2565 0.9937 0.2536; 0.2333 0.7562 0.9983; 0.2299 0.7497 0.5048; 0.2711 0.4877 0.7493; 0.2655 0.4918 0.2533; 0.2318 0.2656 0.0075; 0.2419 0.2597 0.5045", "O": "0.8533 0.8431 0.8710; 0.8818 0.8449 0.6272; 0.8674 0.8663 0.3801; 0.8702 0.8554 0.1413; 0.9399 0.5890 0.8225; 0.8273 0.5931 0.5415; 0.9362 0.5976 0.3069; 0.8149 0.5932 0.0523; 0.8779 0.3312 0.8806; 0.9000 0.3456 0.6075; 0.8458 0.3757 0.3647; 0.8896 0.3697 0.1224; 0.9277 0.0846 0.7792; 0.8044 0.0688 0.5663; 0.9155 0.1192 0.3555; 0.8164 0.1155 0.1106; 0.6099 0.8602 0.8786; 0.6146 0.9155 0.6267; 0.6151 0.8842 0.3763; 0.6321 0.9071 0.1286; 0.6106 0.6619 0.6287; 0.6705 0.6434 0.3393; 0.5816 0.6578 0.0806; 0.6088 0.3834 0.8948; 0.6309 0.3066 0.6078; 0.6289 0.3869 0.1577; 0.6771 0.1408 0.8377; 0.6544 0.1649 0.3407; 0.5704 0.1559 0.0655; 0.3593 0.8663 0.8757; 0.3726 0.8577 0.6239; 0.3627 0.8500 0.3774; 0.3882 0.8576 0.1217; 0.4511 0.5958 0.8383; 0.3309 0.6078 0.5934; 0.4261 0.5951 0.3003; 0.3171 0.5929 0.0707; 0.3671 0.3619 0.8819; 0.3830 0.3478 0.6389; 0.3666 0.3467 0.3672; 0.3788 0.3612 0.1233; 0.4262 0.0928 0.8297; 0.3437 0.1003 0.5809; 0.4254 0.0784 0.3299; 0.3375 0.1079 0.0964; 0.1230 0.8792 0.8641; 0.1332 0.8907 0.6224; 0.1107 0.8956 0.3771; 0.1457 0.8843 0.1309; 0.1880 0.6489 0.8269; 0.0712 0.6531 0.5774; 0.1785 0.6537 0.3321; 0.0639 0.6640 0.0694; 0.1216 0.3893 0.8748; 0.1411 0.3944 0.6243; 0.1133 0.3890 0.3742; 0.1352 0.4058 0.1239; 0.1737 0.1483 0.8448; 0.0865 0.1484 0.5829; 0.1790 0.1517 0.3388; 0.0915 0.1668 0.1045"}}, "notes_on_the_results": {"doubts": ["In HSE06 the polar cell lies 25% of the way from the pure phase to the tetragonal phase, so its piezoelectric constants can be far from an undistorted one's.", "In every method the tetragonal cell has distorted with the cell's own period, and only 33 to 39% of the Hf and Zr that could have eight bonds keep them. That can halve its permittivity.", "In r²SCAN+rVV10 the tetragonal cell would deform if it were wholly free, so its permittivity is only that of a held cell. The other methods weren't tested for that."]}, "run_times": ["one phase's search with PET-MAD, and its r²SCAN+rVV10 relaxations in our DFT code, 3 runs (93 atoms): 1,422 to 3,305 s each on 4 vCPUs (AMD EPYC).", "one phase's search with PET-MAD, and its r²SCAN+rVV10 relaxations in our DFT code, 3 runs (93 atoms): 3,330 to 4,671 s each on 8 vCPUs (AMD EPYC).", "r²SCAN+rVV10 relaxations and responses to fields and strains, for 3 phases, in our DFT code (93 atoms): 1,819 s on 16 vCPUs (AMD EPYC).", "the phases relaxed again in r²SCAN, in our DFT code, with steps from PET-MAD (93 atoms): 105 s on 8 vCPUs (AMD EPYC).", "r²SCAN relaxations and responses to fields and strains, for 3 phases, in our DFT code (93 atoms): 997 s on 16 vCPUs (AMD EPYC).", "the phases relaxed again in PBEsol, in our DFT code, with steps from PET-MAD (93 atoms): 82 s on 8 vCPUs (AMD EPYC).", "PBEsol relaxations and responses to fields and strains, for 3 phases, in our DFT code (93 atoms): 678 s on 16 vCPUs (AMD EPYC).", "the phases relaxed again in LDA, in our DFT code, with steps from PET-MAD (93 atoms): 230 s on 8 vCPUs (AMD EPYC).", "LDA relaxations and responses to fields and strains, for 2 phases, in our DFT code (93 atoms): 291 s on 16 vCPUs (AMD EPYC).", "HSE06 relaxations and responses to fields and strains, for 3 phases, in our DFT code (93 atoms): 379 s on one H200."]}